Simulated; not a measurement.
{"formula": "Ba6As2PCl3", "space_group": "C2/m", "property": "relaxed structure and formation energy", "method": {"name": "r²SCAN+rVV10", "program": "dft"}, "notes": ["A learned potential took the relaxation's first steps, and DFT finished it. No distortion of lower symmetry was looked for, except any that an order of spins or orbitals brings, so the crystal may be unstable against one.", "The hull is built from a list of measured and predicted phases of these elements, in the same method. Most of those were relaxed by a learned potential and then loosely by DFT, which in a few left the potential's cell as it was.", "A label such as Ba1 counts that element's sites, in the structure's order.", "The formation energy is relative to bcc Ba, grey As, black P (measured enthalpies usually start from red P or else from white P, which lies higher) and Cl₂ molecules.", "Our list of phases has no other structure of this formula, so none was compared.", "The gap in r²SCAN+rVV10 is typically 20 to 30% too narrow, by our tests."], "structure": {"cell": {"a": 8.14, "b": 14.1, "c": 7.908, "beta": 110.07}, "sites": [["Ba", "4i", 0.2525, 0, 0.7706], ["Ba", "8j", 0.2413, 0.1645, 0.2303], ["As", "4g", 0, 0.3333, 0], ["P", "2a", 0, 0, 0], ["Cl", "2d", 0, 0.5, 0.5], ["Cl", "4h", 0, 0.1668, 0.5]], "relaxed_in": "r²SCAN+rVV10", "before_relaxation": {"source": "a calculated one from the Alexandria database", "space_group": "C2/m", "cell": {"a": 8.189, "b": 14.185, "c": 8.181, "beta": 109.5}, "sites": [["Ba", "4i", 0.2528, 0, 0.7756], ["Ba", "8j", 0.239, 0.1638, 0.2255], ["As", "4g", 0, 0.3332, 0], ["P", "2a", 0, 0, 0], ["Cl", "2d", 0, 0.5, 0.5], ["Cl", "4h", 0, 0.166, 0.5]]}}, "values": {"formation_energy_eV_per_atom": -2.021, "energy_above_hull_meV_per_atom": 0, "cohesive_energy_eV_per_atom": 4.27, "band_gap_eV": 1.27, "gap_is_direct": false, "least_direct_gap_eV": 1.3, "density_g_per_cm3": 4.33, "volume_Å3_per_atom": 35.52, "magnetic_order": "none", "dimensions_of_bonding": 3, "is_polar": false, "nearest_neighbours_Å": {"Ba–P": 3.17, "Ba–As": 3.22, "Ba–Cl": 3.36}, "neighbours": {"Ba1": "1 P at 3.17 Å, 2 As at 3.22 Å and 3 Cl (2 at 3.36 and 1 at 3.41 Å) [BaPAs₂Cl₃ octahedron, angles 88 to 95°]", "Ba2": "1 P at 3.18 Å, 2 As at 3.22 Å and 3 Cl (2 at 3.36 and 1 at 3.40 Å) [BaPAs₂Cl₃ octahedron, angles 88 to 94°]", "As": "6 Ba at 3.22 Å", "P": "6 Ba (2 at 3.17 and 4 at 3.18 Å)", "Cl1": "6 Ba (4 at 3.36 and 2 at 3.41 Å)", "Cl2": "6 Ba (4 at 3.36 and 2 at 3.40 Å)"}, "lowest_mixture_of_other_formulas": [{"formula": "Ba2AsCl", "space_group": "R-3m", "share_of_atoms": 0.667, "formation_energy_eV_per_atom": -2.033, "structure_is_by_analogy": true}, {"formula": "Ba2PCl", "space_group": "R-3m", "share_of_atoms": 0.333, "formation_energy_eV_per_atom": -1.997, "structure_is_from": "the Materials Project"}], "energy_above_that_mixture_meV_per_atom": 0}, "notes_on_the_results": {"notes": ["Through its 2 As, 1 P and 3 Cl, each Ba shares edges with 12 Ba, and corners with 6 Ba (Ba–P/As/Cl–Ba 179 to 180°).", "No moments survive from a start with parallel spins.", "The band gap is indirect, from a point near k = (0.67, 0, −0.33) to the zone-boundary point k = (0.5, 0.5, −0.5). The least direct gap lies at the zone-boundary point k = (0.5, 0.5, −0.5). Here k is in the reciprocal axes of the conventional cell."], "on_the_method": {"known_error": "On compounds with a large volume per atom in our tests, it missed measured formation enthalpies by 0.06 eV per atom and volumes by 1.7% on average. Its competing phases and elements may have used any of our builds. Put on one zero, their energies agreed within 0.13 meV per atom in nine of ten, but about one magnetic run in fifty ended in another state."}}, "run_times": {"relaxation_and_ground_state": ["The learned potential PET-MAD, first guess at the structure, which DFT may not use (12 atoms): 12 s on 4 vCPUs (AMD EPYC).", "r²SCAN+rVV10 single point (12 atoms, 3×3×3 k-mesh, spin-polarised): 15 s on 4 vCPUs (Intel Xeon).", "r²SCAN+rVV10 relaxation, 2 runs (12 atoms): 12 s (96 k-points, 2 steps) and 15 s (3×3×3 k-mesh, 6 steps) on 16 vCPUs (Intel Xeon).", "r²SCAN+rVV10 single point with band energies, 2 runs (12 atoms, 3×3×3 k-mesh): 13 s (bands at 51 k-points) and 16 s (bands at 81 k-points) on 16 vCPUs (Intel Xeon).", "r²SCAN+rVV10 single point with band energies (12 atoms, 3×3×3 k-mesh, bands at 15 k-points): 20 s on 4 vCPUs (Intel Xeon).", "Together these used 18 vCPU-minutes."]}}